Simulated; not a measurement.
{"formula": "Ir3ZnAl2", "space_group": "P4/mmm", "property": "Bader charges", "method": {"name": "r²SCAN, with Bader's analysis of the density", "program": "our DFT code", "known_error": "In our tests on over 100 crystals, our DFT code's and VASP's mean charges of an element differed by 0.01 e in the median, and by about 0.3 e at most, in perchlorates, where our DFT code's match a calculation with all the electrons."}, "notes": ["Sites are numbered by element in the order of the structure's list, and are given only where an element's atoms differ by 0.05 e or more.", "A Bader charge is not an oxidation state: in a salt it's usually smaller, and in an alloy it also counts how the atoms share the space.", "Our own script averages the atoms' charges, and gives any maximum of the density on a bond between two like atoms of a non-metal or metalloid to those atoms.", "Electrons between the atoms, as in an electride, count as an atom's unless the density has a maximum there.", "The values leave out spin–orbit coupling."], "structure": {"cell": {"a": 2.991, "c": 9.003}, "sites": [["Ir", "1a", 0, 0, 0], ["Ir", "2g", 0, 0, 0.3286], ["Zn", "1d", 0.5, 0.5, 0.5], ["Al", "2h", 0.5, 0.5, 0.1698]], "relaxed_in": "r²SCAN", "starting_structure": "a calculated one from the Alexandria database"}, "values": {"mean_charges_e": {"Ir": -1.73, "Zn": 0.61, "Al": 2.29}, "charges_of_unlike_sites_e": {"Ir1": -2.12, "Ir2": -1.54}, "mean_basin_volumes_Å3": {"Ir": 20.9, "Zn": 9.6, "Al": 4.1}}, "ground_state": {"method": "r²SCAN", "program": "our DFT code", "energy_above_hull_meV_per_atom": 0, "magnetic_order": "none"}, "run_times": {"this_property": ["Our DFT code, r²SCAN single point with Bader charges (6 atoms, 1,152 k-points): 19 s on 4 vCPUs (AMD EPYC)."]}}